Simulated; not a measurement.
{"formula": "CaBi3Se6", "space_group": "P2_1/m", "property": "plasma frequency and Fermi velocity", "method": {"name": "r²SCAN+rVV10", "program": "The DFT code and BoltzTraP2 26.3.1", "known_error": "In our tests on 28 metals, its plasma frequencies missed the measured ones by 13% in the median and were mostly too high, most of all in the magnets Fe and FeSn, at 1.7 and 2.6 times the measured."}, "notes": ["BoltzTraP2 interpolated the bands from 757 irreducible k-points. The sums over the Fermi surface are at 300 K, without spin–orbit coupling. The plasma frequency is Drude's, unscreened. All electrons are taken to have one mean free path λ, which isn't calculated. Correlations that make electrons heavier are left out."], "values": {"plasma_frequency_eV": 1.21, "rms_fermi_velocity_1e5_m_per_s": 2.16, "resistivity_times_mean_free_path_1e-16_ohm_m2": 77.2, "lowest_plasma_frequency_eV": 0.59, "highest_plasma_frequency_eV": 1.61, "resistivity_times_mean_free_path_along_best_axis_1e-16_ohm_m2": 45.7, "resistivity_times_mean_free_path_along_worst_axis_1e-16_ohm_m2": 277}, "structure": {"cell": {"a": 12.225, "b": 4.066, "c": 12.205, "beta": 110.74}, "sites": [["Ca", "2e", 0.2053, 0.25, 0.0428], ["Bi", "2e", 0.3387, 0.25, 0.4432], ["Bi", "2e", 0.6025, 0.25, 0.1543], ["Bi", "2e", 0.9644, 0.25, 0.7169], ["Se", "2e", 0.1136, 0.25, 0.4637], ["Se", "2e", 0.2306, 0.25, 0.7911], ["Se", "2e", 0.5644, 0.25, 0.388], ["Se", "2e", 0.5989, 0.25, 0.9255], ["Se", "2e", 0.7535, 0.25, 0.752], ["Se", "2e", 0.9726, 0.25, 0.0967]], "relaxed_in": "r²SCAN+rVV10", "starting_structure": "a calculated one from the Alexandria database"}, "ground_state": {"method": "r²SCAN+rVV10", "program": "dft", "energy_above_hull_meV_per_atom": 87, "magnetic_order": "none"}, "notes_on_the_results": {"notes": ["The plasma frequency is 1.61 eV along b, 1.20 at 2° from [10−1] and 0.59 at 2° from [101], with a root mean square of 1.21. On their own k-mesh, these sums have 0.34 states per eV and atom at the Fermi level.", "The resistivity times λ is 45.7 × 10⁻¹⁶ Ω m² along b, 74.9 along [10−1] and 277 along [101], with a harmonic mean of 77.2."]}, "run_times": {"this_property": ["r²SCAN+rVV10 single point with band energies, 7 runs (20 atoms, 90 k-points): from 42 s (bands at 44 k-points) to 3.9 min (bands at 757 k-points) on 16 vCPUs, summing to 15 min.", "BoltzTraP2, band interpolation and Boltzmann transport, 4 runs (20 atoms, 6 bands): from 2 s (44 irreducible k-points) to 5 s (757 irreducible k-points) on 4 vCPUs (AMD EPYC), summing to 11 s.", "Together these used 4.1 vCPU-hours."]}}